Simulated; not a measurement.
{"formula": "NpHfN2Te", "space_group": "P2_1/m", "property": "effective masses", "method": {"name": "r²SCAN without spin–orbit coupling or phonons, as the bare bands' conductivity masses, averaged over each edge's carriers at 300 K", "program": "The DFT code and BoltzTraP2 26.3.1", "known_error": "We have no test on magnets or on bands as narrow as its electrons', whose masses depend strongly on the functional, and whose real carriers often hop as small polarons."}, "notes": ["A carrier's mass is the harmonic mean over directions.", "The distance to the next band is the least at one k-point, among the states within 0.1 eV of the edge.", "The masses are averaged over magnetic domains.", "The moments are held in their order, which a real crystal may have lost at 300 K. Another order, even of nearly the same energy, can halve or double a heavy mass.", "In reality an actinide's 5f bands are much changed by spin–orbit coupling and by correlation, which are left out, so the figures for any edge that is made of them are only a rough guide.", "The remaining notes are on the crystal's structure and ground state.", "A partly filled 5f shell has several states in r²SCAN, and a calculation can end in one that is up to 0.1 eV per atom above the lowest, with another gap and another ranking of the magnetic orders.", "The ground state's moments on neptunium are the spins alone, without the orbital moments that spin–orbit coupling brings. The real moments on neptunium, and their order, may be quite different, or they may vanish.", "r²SCAN puts the filled 5f levels of neptunium too high and the empty ones too low, so the real gap may be much wider than r²SCAN's.", "r²SCAN can choose the wrong magnetic order, or give one to a crystal that really has none."], "caution": "Some of these results are doubtful; see the notes after them.", "structure": {"cell": {"a": 6.811, "b": 4.025, "c": 7.537, "beta": 109.03}, "sites": [["Np", "2e", 0.1746, 0.25, 0.4296], ["Hf", "2e", 0.1354, 0.25, 0.9149], ["N", "2e", 0.9762, 0.25, 0.62], ["N", "2e", 0.9854, 0.25, 0.1158], ["Te", "2e", 0.5364, 0.25, 0.2339]], "relaxed_in": "r²SCAN", "starting_structure": "a calculated one from the Alexandria database"}, "values": {"electron_mass_mₑ": 8.3, "electron_masses_by_direction_mₑ": {"along b": 5.8, "at 9° from [10−1]": 7.0, "at 15° from [101]": 22}, "electron_density_of_states_mass_mₑ": 9.8, "effective_density_of_conduction_states_at_300_K_per_cm3": 7.6e+20, "distance_to_the_next_conduction_band_of_its_spin_eV": 0.01, "hole_mass_mₑ": 0.7, "hole_masses_by_direction_mₑ": {"along b": 0.33, "at 7° from [101]": 0.92, "at 13° from [10−1]": 6.4}, "hole_density_of_states_mass_mₑ": 1.6, "effective_density_of_valence_states_at_300_K_per_cm3": 5e+19, "distance_to_the_next_valence_band_of_its_spin_eV": 0.27}, "ground_state": {"method": "r²SCAN", "program": "dft", "energy_above_hull_meV_per_atom": 30, "magnetic_order": "antiferromagnetic"}, "notes_on_the_results": {"notes": ["The gap of these bands, 0.65 eV, is well under HSE06's, 1.51, so their edges may be other states than the real ones, or have other shapes.", "The magnetic cell is twice as large as the crystal's primitive cell. That folds the bands, so the next band can be the same one, brought from another wavevector.", "The remaining notes are on the crystal's structure and ground state.", "In its magnetic order, a distortion strains the crystal by up to 0.4%, which is averaged out in the structure that is given.", "The ground state's band edges weren't searched for again with spin–orbit coupling, so its gap with that may be too wide."]}, "run_times": {"this_property": ["r²SCAN single point with band energies, 6 runs (20 atoms, 120 k-points, spin-polarised): from 91 s (bands at 76 k-points) to 4.9 min (bands at 266 k-points) on 16 vCPUs, summing to 20 min.", "BoltzTraP2, band interpolation and Boltzmann transport (20 atoms, 18 bands, 598 irreducible k-points): 11 s on 4 vCPUs (AMD EPYC).", "Together these used 5.4 vCPU-hours."]}}